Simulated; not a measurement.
{"formula": "SrPt4Sb6", "space_group": "C2/c", "property": "Mössbauer parameters", "of": {"nucleus": "121Sb"}, "method": {"name": "r²SCAN", "program": "dft", "known_error": "These runs use's own PAW data, which differ from the ground state's."}, "notes": ["The parameters are for atoms at rest. Velocities are for the γ ray of 37.13 keV. The coupling is eQVzz, for the ground level's tabulated quadrupole moment Q of −543 mb (Stone, IAEA, INDC(NDS)-0833, 2021). A site's number counts its element's sites in the structure's order.", "Spin–orbit coupling is left out, which can move the gradients at and beside Pt and Sb. In our tests it moved some heavy elements' by next to nothing, and Bi's in Bi₂Se₃ by over half.", "The remaining notes are on the crystal's structure and ground state.", "The ground state's band edges weren't searched for again with spin–orbit coupling, so its gap with that may be too wide. The ground state's two gaps alone don't show whether spin–orbit coupling has inverted the bands."], "caution": "The crystal's structure or ground state is in some doubt; see the notes after the results.", "structure": {"cell": {"a": 9.281, "b": 8.968, "c": 12.986, "beta": 91.42}, "sites": [["Sr", "4e", 0, 0.0883, 0.25], ["Pt", "4a", 0, 0, 0], ["Pt", "4b", 0, 0.5, 0], ["Pt", "8f", 0.2174, 0.213, 0.7506], ["Sb", "8f", 0.1226, 0.2455, 0.9402], ["Sb", "8f", 0.124, 0.4828, 0.6881], ["Sb", "8f", 0.2473, 0.3794, 0.439]], "relaxed_in": "r²SCAN", "starting_structure": "a guess, made by putting other elements into another crystal's structure, and relaxing or resizing it with learned potentials"}, "values": {"sites": {"Sb1": {"isomer_shift_mm_per_s": 0.31, "quadrupole_coupling_mm_per_s": -5.89, "Vzz_1e21_V_per_m2": 13.4, "asymmetry": 0.54, "Vzz_axis": "at 90° to its shortest bond (to Pt)"}, "Sb2": {"isomer_shift_mm_per_s": 0.18, "quadrupole_coupling_mm_per_s": -6.06, "Vzz_1e21_V_per_m2": 13.8, "asymmetry": 0.48, "Vzz_axis": "at 86° to its shortest bond (to Pt)"}, "Sb3": {"isomer_shift_mm_per_s": 0.21, "quadrupole_coupling_mm_per_s": -4.98, "Vzz_1e21_V_per_m2": 11.4, "asymmetry": 0.1, "Vzz_axis": "at 89° to its shortest bond (to Pt)"}}, "mean_isomer_shift_mm_per_s": 0.23}, "ground_state": {"method": "r²SCAN", "program": "dft", "energy_above_hull_meV_per_atom": 0, "magnetic_order": "none"}, "notes_on_the_results": {"notes": ["By Löwdin's projections in the DFT code, Sb1's valence shell holds 1.66 s and 3.38 p electrons, of which the p orbital along the axis of Vzz holds 1.00 electrons, and the two across it 1.19 each on average; Sb2's valence shell holds 1.65 s and 3.36 p electrons, of which the p orbital along the axis of Vzz holds 1.00 electrons, and the two across it 1.18 each on average; Sb3's valence shell holds 1.66 s and 3.34 p electrons, of which the p orbital along the axis of Vzz holds 1.01 electrons, and the two across it 1.17 each on average. These counts move charge from anions to cations, so they compare only between sites with like neighbours, and to about 0.03 electron. In our tests an imbalance of under 0.2 electron followed the gradient poorly. In a few test crystals an s electron was worth about −19 mm/s of shift, and a p electron +1.", "The isomer shift is against InSb, from the density at the nucleus by a straight line that is fitted to the measured shifts of 16 sites. How well it ranks similar crystals hasn't been tested.", "The remaining notes are on the crystal's structure and ground state.", "The ground state's bands, in r²SCAN, touch or overlap only slightly, and that functional can close a real gap."]}, "run_times": {"this_property": ["r²SCAN single point with electric field gradients (22 atoms, 384 k-points): 85 s on 16 vCPUs (Intel Xeon).", "r²SCAN single point with electric field gradients on a coarser k-mesh as a check (22 atoms, 192 k-points): 76 s on 16 vCPUs (Intel Xeon).", "r²SCAN single point (22 atoms, 72 k-points): 51 s on 16 vCPUs (Intel Xeon).", "Together these used 57 vCPU-minutes."]}}